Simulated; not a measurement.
{"formula": "MgB2C2", "space_group": "Cmce", "property": "vacancy", "of": {"defect": "Mg vacancy", "site": ["Mg", "8f", 0, 0.221, 0.4893], "charge": 0}, "method": {"name": "r²SCAN supercell, relaxed in a fixed cell", "program": "dft", "known_error": "In 25 pure metals the vacancy's energy was 0.3 eV from the measured one on average and up to 1.1 eV off, and five vacancies other than O's in compounds with a gap were 0.2 to 1.1 eV too low; no alloy or metallic compound was checked, and of magnetic compounds only two oxides, whose O vacancies were 0.3 and 0.9 eV too high."}, "notes": ["It is in a supercell of 120 atoms that repeats every 10.3 Å.", "In the compound the chemical potential of Mg is at most its element's, and wherever it is lower, the vacancy costs less by as much.", "This functional tends to spread holes that may really be localised, with a distortion and a deep level, and no starting structure was made to localise a single one.", "Only the neutral defect was calculated, though in a crystal with a gap a charged one may cost less.", "An element's sites are numbered in the order in which the structure lists them.", "The remaining notes are on the crystal's structure and ground state.", "The gap in r²SCAN is typically 20 to 30% too narrow, by our tests."], "caution": "Some of these results are doubtful; see the notes after them.", "structure": {"cell": {"a": 10.881, "b": 9.429, "c": 7.413}, "sites": [["Mg", "8d", 0.1523, 0, 0], ["Mg", "8f", 0, 0.221, 0.4893], ["B", "8e", 0.25, 0.0941, 0.25], ["B", "8f", 0, 0.0883, 0.2242], ["B", "16g", 0.1278, 0.1592, 0.7448], ["C", "8e", 0.25, 0.4267, 0.25], ["C", "8f", 0, 0.0795, 0.7696], ["C", "16g", 0.1245, 0.1746, 0.2238]], "relaxed_in": "r²SCAN", "starting_structure": "a calculated one from the Materials Project"}, "values": {"formation_energy_with_its_atom_put_in_its_element_eV": 2.82, "the_same_with_no_atom_moved_eV": 3.4, "element_as": "hcp Mg (space group P6_3/mmc)", "change_of_net_moment_muB": 0.0}, "ground_state": {"method": "r²SCAN", "program": "dft", "energy_above_hull_meV_per_atom": 0, "magnetic_order": "none"}, "notes_on_the_results": {"notes": ["Of the sites that DFT relaxed, the cheapest is Mg2.", "Relaxing moves the nearest atoms: 6 B by under 0.01 Å on average; 6 C by 0.09 Å outwards on average.", "The crystal's gap in r²SCAN is 1.30 eV, and the vacancy leaves 2.0 holes in the valence band or near it. Electrons or holes crowd the band of so small a cell, and an estimate of that, 0.21 eV, has been taken off the energy. Even so, the vacancy's energy can lie 0.5 eV from a lone one's.", "A learned potential (PET-OMat) gave DFT its first guesses, and found no other low minimum by pushing the atoms around this vacancy. Also relaxed: Mg1, 0.24 eV higher (its largest move is Mg's 0.19 Å)."]}, "run_times": {"this_property": ["The learned potential PET-OMat, relaxations of a supercell with a vacancy (119 atoms, 2 defect positions): 72 s on 16 vCPUs (Intel Xeon).", "r²SCAN relaxation in a fixed cell, 3 runs (9 k-points): from 24 s (119 atoms, 5 steps) to 32 s (119 atoms, 6 steps) on 16 vCPUs (AMD EPYC), summing to 85 s.", "r²SCAN single point, 7 runs (119 atoms): from 18 s (9 k-points) to 54 s (9 k-points, spin-polarised) on 16 vCPUs (AMD EPYC), summing to 4.7 min.", "r²SCAN single point, 2 runs (40 atoms): 15 s (27 k-points) and 19 s (54 k-points) on 4 vCPUs (AMD EPYC).", "Together these used 2.0 vCPU-hours.", "Its runs, timed or not, include those on the perfect crystal, but not any shared ones behind its element's energy."]}}